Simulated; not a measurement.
{"step": "SiCl2I2* → SiClI2* + Cl*", "face": "NiSi(111)", "about": "Part of a network of reactions for the thermal atomic layer deposition of NiSi on itself. The slab was cut from the crystal at rev-vdW-DF2's lattice (a = 5.156, b = 3.364, c = 5.600 Å), and is 8.2 Å thick, with its lowest 57% of atoms held and Ni and Si outermost. In rev-vdW-DF2 it had the lowest surface energy, by only 1 to 3%, of 39 endings of 9 low-index faces that aren't polar, each in its smallest cell, at chemical potentials midway between those of the film's equilibria with its two neighbouring solids. In rev-vdW-DF2's tests of this slab with Cl, CO and an adatom, a finer k-mesh than the energies' moved an energy of adsorption by up to 0.01 eV (0.8%), a wider cell (where the site was the same) by 0.009 eV (0.7%), and more held layers by 0.03 eV (2.3%), where the percentages are of those energies' mean size.", "method": "Plane-wave PAW DFT in our DFT code. rev-vdW-DF2 made the structures and vibrations, from starts that learned potentials proposed, and r²SCAN+rVV10, optB88-vdW and RPBE are single points on those structures. optB88-vdW is close kin to rev-vdW-DF2, so their agreement shows little, and RPBE has no dispersion, so it binds large fragments too weakly. A star marks what is adsorbed. Each fragment is alone in its cell on a clean face, where a film that grows is crowded and rough. Energies are electronic, with no zero-point energy unless they say so. The slab is Ni42Si48, with its lowest 51 atoms held, in a cell of 1.16 nm² by 27.5 Å, with a dipole correction. Its k-mesh is 2×2 shifted for structures and 3×3 shifted for energies, which are extrapolated from a Gaussian smearing of 0.2 eV. Each energy had a search for lower electronic states. rev-vdW-DF2's also tested for a magnet, and the other methods have spin only where it found one. Wavenumbers are with the slab held still, so by the reduced mass the stretch of a bond to one of its atoms is too low, by up to about half where that atom is much the lighter. Reactants and products are each at their lowest found, and apart, from runs that aren't among those timed here. For a metal complex that any cycle doses, a whole silane, H2, O2, O3 and N2O, that is only among the forms in which it lands from the gas. Free molecules and solids were relaxed in rev-vdW-DF2 too, in cells and meshes of their own, and each method has one cutoff for them and the slab. Atoms count as bonded within 1.22 times the sum of their covalent radii plus 0.1 Å, and hollows of different stacking aren't told apart.", "search": "The learned potential PET-MAD began 36 scans and 80 guesses with the bonds half made, and refined the lowest. Another learned potential climbed from 32 copies of the lowest tops. DFT tried 4 of the lowest paths, and a lower one may exist. Moves between sites and conformers are taken to be faster than the step. One calculator jumped between all these structures, which is the likely cause of any warning on its trajectory's energy.", "known_errors": ["Against 15 barriers of small molecules on Ru, Rh, Ir and NiAl, derived from measurements (three are those of functionals that match molecular beams, one of them RPBE), the mean absolute error was 0.41 eV (46% of the mean size) in rev-vdW-DF2, 0.50 (55%) in r²SCAN+rVV10, 0.35 (39%) in optB88-vdW and 0.16 (18%) in RPBE. On average rev-vdW-DF2 put the 7 from the gas 0.56 eV (77%) too low, the 5 splittings on the surface 0.29 eV (31%) too low and the 3 recombinations 0.28 eV (22%) too high. In rev-vdW-DF2, 29 differences between them of over 0.2 eV (0.87 on average) were 58% off, and 86% had the right sign. So rev-vdW-DF2 missed our pass mark (0.2 eV and 25%, with differences under 50% off and 85% right in sign). RPBE met it. Trends between faces are barely tested. No measured case had a halogen, a precursor or a large ligand, or was on Mo or a silicide.", "A random 162 steps were searched again on PET-MAD alone, about three times as hard and from another seed. In rev-vdW-DF2 its top was over 0.1 eV lower (about 14% of a typical barrier) in 24, and that much higher in 11. Only 10 of the lower ones were converged saddles that lead to the products, and those were at most 0.5 eV lower.", "As a test of the program alone, VASP made r²SCAN+rVV10 single points on the same structures for 1099 steps of smaller fragments without spin. Its barriers differed from our DFT code's by a mean 0.004 eV (0.6% of their mean size), and by at most 0.03."], "outcome": "On the lowest proposed path DFT couldn't converge this step's saddle, so the barrier is only an estimate, which may be too high or too low. The top is no stationary point: DFT relaxed it with its reacting coordinates held where PET-MAD's path was highest, and with springs on any other bond within the adsorbate that was about to part. Its distances from the slab were held too, as a first relaxation slid away from that point or was otherwise unsound. ", "reaction_energy_eV": {"rev-vdW-DF2": -1.72, "r²SCAN+rVV10": -1.84, "optB88-vdW": -1.66, "RPBE": -1.38, "range": "0.46 eV, 28% of their mean size (0.18 eV without RPBE)", "signs": "agree"}, "in_rev-vdW-DF2": {"apart": {"SiCl2I2*": "I to 1 Si", "Cl*": "Cl to 1 Si", "SiClI2*": "Si to 1 Ni; I to 1 Si"}, "at_the_top": {"bonds_to_the_slab_Å": {"Cl1–Ni(s)": [2.48], "I5–Si(s)": [3.11]}, "own_bonds_Å": {"Cl1–Si2": 2.21, "Si2–Cl3": 2.04, "Si2–I4": 2.43, "Si2–I5": 2.47}, "bader_charge_e": -0.01, "bader_charges_e": {"Cl1": -0.66, "Si2": 2.04, "Cl3": -0.72, "I4": -0.37, "I5": -0.3}, "work_function_eV": {"clean": 4.92, "with_it": 4.45}, "d_band_centre_of_the_bonded_atoms_when_clean_eV": -2.02, "largest_move_of_a_slab_atom_Å": 0.16, "wavenumbers_cm-1": "12 20 27 33 38 59 65 103 128 131 162 212 354 406 548", "structure_Å": "Cl1 0.00 0.00 2.36; Si2 -0.30 1.96 3.33; Cl3 -0.57 1.47 5.29; I4 1.72 3.30 3.07; I5 -2.42 2.93 2.52; Ni(s) -0.14 0.22 -0.10; Si(s) -0.72 2.47 -0.04"}}, "notes": ["SiCl2I2* is taken as it lands from the gas, with no full bond from its Si to the slab. A form with one may be much lower, and may be the one in which it lands on another face.", "In RPBE the reactant lies above the free molecule at this structure, so that method's rates here mean little."], "run_times": ["a search for a fragment's poses with the learned potential PET-MAD (95 atoms): 632 s on 16 vCPUs (Intel Xeon).", "a search for a step's saddles with the learned potential PET-MAD (95 atoms): 3,188 s on 16 vCPUs (AMD EPYC).", "rev-vdW-DF2 search for a saddle and its ends in our DFT code, with the learned potential PET-MAD choosing the steps (95 atoms): 5,794 s on 16 vCPUs (AMD EPYC).", "rev-vdW-DF2 relaxation of a slab in our DFT code (90 atoms): 40 s on 16 vCPUs (AMD EPYC).", "rev-vdW-DF2 single point on a slab in our DFT code, with a search for lower electronic states, 3 runs (90 to 95 atoms): 25 to 805 s each on 16 vCPUs (AMD EPYC, Intel Xeon).", "r²SCAN+rVV10 single point on a slab in our DFT code, with a search for lower electronic states, 2 runs (90 to 95 atoms): 171 to 292 s each on 16 vCPUs (AMD EPYC, Intel Xeon).", "optB88-vdW single point on a slab in our DFT code, with a search for lower electronic states, 2 runs (90 to 95 atoms): 38 to 79 s each on 16 vCPUs (AMD EPYC).", "RPBE single point on a slab in our DFT code, with a search for lower electronic states, 2 runs (90 to 95 atoms): 40 to 51 s each on 16 vCPUs (AMD EPYC).", "searches for saddles and their ends with a learned potential, and not DFT (95 atoms): 15 s on one shared H100.", "rev-vdW-DF2 relaxation of a held top in our DFT code, with the learned potential PET-MAD choosing the steps (95 atoms): 193 s on 16 vCPUs (Intel Xeon).", "rev-vdW-DF2 force constants of an adsorbate by finite differences in our DFT code (95 atoms): 438 s on 16 vCPUs (AMD EPYC)."]}